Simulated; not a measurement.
{"film": "amorphous In–Ga–Zn oxide (In:Ga:Zn = 1:2:1)", "defect": "one H in an oxygen vacancy", "method": "Plane-wave PAW DFT in VASP 6.6.1, with the potentials In_d, Ga_d_GW, Zn, O and H, at 450 eV, in a periodic amorphous cell of about 72 metal atoms, made self-consistent at the one k-point (¼, ¼, ¼). Each run begins with a rough one in PBEsol, which in a charged cell gives a BRMIX warning, as it starts from neutral atoms. Every run is a single point at a structure that r²SCAN relaxed in our DFT code, in a cell that a learned potential had quenched. A defect's structure is a minimum from a search about one site. It needn't be the lowest there, nor its charge the stable one. The cell has one defect for about 100 O, and a uniform background cancels any charge. Its O are matched to the perfect film's by the least movement, which also names any vacant site, and a distance from the defect is from the nearest of that site and its H. r²SCAN and LAK are meta-GGAs, and HSE06 is a screened hybrid. A shift is a core electron's binding energy, as XPS sees it, less its element's mean in the perfect cell. An initial-state shift has no hole, and is that of the depth of r²SCAN's 1s level, for the metals too. A shift with the hole comes from the cost in total energy of taking an electron from one atom's O 1s, In 3d, Ga 2p or Zn 2p shell and out of the cell, while the valence electrons relax, without spin, and the atoms and the other core electrons are held. That cost less the 1s level's depth is set against its mean over eight O, or two atoms of that metal, drawn at random from the perfect cell, and the difference is added to the initial-state shift. A defect's cell is aligned with the perfect one on the levels of the half of the atoms that lie furthest from the defect. The atoms described are any hydroxyl's O, the nearest metal to any H on metal and, where electrons are trapped, the nearby metal or pair of metals whose spheres gain most s electrons in r²SCAN. Beside an H, those must also match the metals that hold the electrons in our DFT code. If that leaves no O or no metal, the most changed one is added, which is that within 4 Å whose 1s level the defect moves most, up or down. In, Ga and Zn count as bonded to O within 2.65, 2.35 and 2.5 Å, and to H within 2.45, 2.2 and 2.25, and H to O within 1.3.", "film's_making": "The film is modelled by 8 cubic, periodic and stoichiometric cells of 171 atoms, with no surface and no hydrogen of their own. A learned potential cooled each from a melt, at 10 K/ps from 1,900 to 700 K, at no pressure. r²SCAN relaxed the cells to zero pressure, though a cube keeps a shear stress of about 1 GPa, and aged them: it put a vacancy (neutral, and +2) or a proton at each O, or a hydride beside each metal atom, relaxed, undid that and relaxed again, and kept any form that was over 0.04 eV lower with no O–O or metal–metal bond. A wider search can still find lower ones. A sputtered or ALD film isn't made so, and its structure may differ.", "known_errors": "An initial-state shift can have the wrong sign beside a defect: in our first 450 or so defects, r²SCAN's hole added 0.4 to 1.0 eV at a hydroxyl, and took 0.3 to 1.0 eV from a metal with trapped electrons, 0.2 ± 0.1 from a hydride's metal and 0.1 ± 0.2 from an O beside a vacancy. Beside a charged defect that was alone, with no free carriers, the shifts would be roughly 0.2 eV higher for each positive charge and lower for each negative one, which can be 100% of them, and that isn't added. The few drawn atoms leave the zero of the shifts with a hole unsure by about 0.04 eV, or 8% of a shift of 0.5 eV. In five defects' cells, a cutoff of 600 eV or four k-points moved r²SCAN's shifts by at most 0.01 eV, or 2% of their mean size. Between gases, such shifts were within about 5% of those of PySCF with all electrons, though each metal had only two or three gases. No larger cell was tried, and no second code has repeated a film.", "lab_check": "Against hydroxyls' measured O 1s shifts in eight crystalline hydroxides and oxyhydroxides, r²SCAN's were 14% (0.16 eV) off on average, mostly too small, which passes our bar of 25%. LAK's and HSE06's were 12% off. In amorphous InGaZnO₄, ZnGa₂O₄ and ZnAl₂O₄, seven separations of O 1s from a metal's line, less the same in that metal's own oxide, were 92% (0.23 eV) off in r²SCAN, which misses that bar, though the sources themselves scatter by 0.1 to 0.3 eV. The shifts of metal–metal bonds in GaSe and InSe had the right sign and were 33% too small, but are too few for a test. No shift at a vacancy or a hydride was checked.", "series": "XPS shifts: single H atoms in oxygen vacancies in amorphous In–Ga–Zn oxide (In:Ga:Zn = 1:2:1)", "cell": {"name": "cell 4, site 81", "atoms_with_no_defect": "In18 Ga36 Zn18 O99", "side_Å": 12.97, "film's_density_g/cm³": 5.66}, "charge": "+1", "hydrogen_is": "H on metal", "metals_about_the_vacant_site_in_the_perfect_film": "In3Ga", "atoms_within_4_Å_of_the_defect_or_described_below,_by_their_numbers_in_this_cell,_xyz_in_Å": "the vacant site: -0.15 0.61 0.19; H 170: 0.00 0.00 0.00; In 7: -0.96 0.45 -1.48; Ga 26: 1.26 -1.47 1.06; O 90: -1.79 1.91 1.16; In 2: -1.35 0.32 2.38; O 96: 0.66 -0.27 2.44; O 148: -0.20 2.60 -1.50; In 13: -0.03 3.19 0.70; O 157: 0.50 -2.61 -0.16; O 95: 1.94 0.86 -1.82; O 122: 2.17 2.29 0.65; O 161: -2.86 0.06 -0.75; O 104: -0.09 -0.76 -2.93; Zn 58: 1.81 1.36 2.37; O 149: 2.93 -0.65 0.86; O 119: -2.12 -1.49 1.89; Ga 37: 1.76 -0.67 -2.85; O 77: 0.46 2.81 2.73; Ga 20: 1.42 2.50 -2.54; In 17: 3.55 0.98 -0.44; Ga 24: -3.42 2.38 0.37; In 15: -3.56 -1.57 0.31; O 106: -2.50 -3.02 -0.74; O 134: -3.09 2.78 -1.43", "about_this_form": ["The film doesn't go back once this defect is undone, so its changes include a lasting rearrangement."], "atoms": [{"line": "O 1s of atom 90", "is": "the most changed O within 4 Å", "neighbours_(and_how_many_O_each_metal_has)": "Ga at 1.87 Å (4 O), In at 2.05 Å (4 O), In at 2.22 Å (6 O)", "from_the_defect_Å": 2.31, "in_the_perfect_film": "Ga at 1.80 Å (4 O), In at 2.05 Å (6 O), In at 2.26 Å (5 O)", "moved_from_there_Å": 1.58, "initial-state_shift_in_r²SCAN_eV": 0.37, "of_which_the_change_from_the_perfect_film_eV": 0.85, "shift_with_the_hole_eV": {"r²SCAN": 0.22, "LAK": 0.25, "HSE06": 0.24}}, {"line": "In 3d of atom 7", "is": "the nearest metal to an H on metal", "neighbours": "O at 2.07, 2.08, 2.28 and 2.40 Å; H at 1.81 Å; nearest metal Ga at 3.05 Å", "from_the_defect_Å": 1.81, "in_the_perfect_film": "O at 2.09, 2.13, 2.14, 2.20, 2.24 and 2.48 Å; nearest metal Ga at 2.94 Å", "moved_from_there_Å": 0.46, "initial-state_shift_in_r²SCAN_eV": 0.41, "of_which_the_change_from_the_perfect_film_eV": 0.17, "shift_with_the_hole_eV": {"r²SCAN": 0.24, "LAK": 0.23, "HSE06": 0.22}}], "other_atoms_within_4_Å": {"columns": "the atom (and its neighbours), its distance from the defect in Å, its initial-state shift in r²SCAN, and the change in that from the perfect film, in eV", "rows": ["Ga 26 (4 O) 2.20 0.25 0.03", "In 2 (4 O, was 6 O) 2.52 0.51 0.56", "O 96 (In2GaZn) 2.55 0.64 0.06", "O 148 (In2Ga2) 2.61 0.99 0.32", "In 13 (6 O, was 5 O) 2.64 0.49 -0.18", "O 157 (InGaZn) 2.66 0.08 0.47", "O 95 (InGa2) 2.79 0.07 -0.17", "O 122 (In3Zn) 2.90 0.08 -0.18", "O 161 (In2Ga) 2.92 -0.24 0.06", "O 104 (InGa2) 3.03 0.24 -0.22", "Zn 58 (4 O) 3.03 -0.06 -0.47", "O 149 (InGa2) 3.13 0.25 -0.13", "O 119 (In3, was In4) 3.20 -0.03 0.07", "Ga 37 (4 O) 3.42 -0.38 -0.29", "O 77 (In2Zn2) 3.42 -0.03 -0.35", "Ga 20 (4 O) 3.68 0.02 0.04", "In 17 (5 O, was 6 O) 3.71 0.19 -0.10", "Ga 24 (4 O) 3.73 0.17 0.47", "In 15 (5 O) 3.90 -0.23 -0.17", "O 106 (In3, was In3Ga) 3.99 -0.57 -0.42", "O 134 (Ga3, was InGa2) 4.00 -0.02 -0.20"]}, "initial-state_shifts_in_r²SCAN_of_the_cell's_98_O": {"mean_change_from_the_perfect_film_of_the_13_within_4_Å_eV": 0.01, "greatest_eV": {"here": 0.99, "at_the_same_sites_in_the_perfect_film": 0.71}, "number_over_+0.8_eV": {"here": 4, "at_the_same_sites_in_the_perfect_film": 0}}, "rough_addition_to_the_shifts_beside_the_defect_if_it_were_alone,_with_no_background_or_free_carriers,_as_a_point_charge_in_the_film's_calculated_static_permittivity_eV": 0.21, "mean_seconds_for_one_hole_on_16_vCPUs,_with_the_last_two_starting_from_r²SCAN's_orbitals": {"the start in PBEsol": 398, "r²SCAN": 596, "LAK": 720, "HSE06": 3955}, "run_times": ["r²SCAN ground state, with core levels and field gradients, in VASP, 2 runs (171 atoms): 427 to 1,137 s each on 16 vCPUs (AMD EPYC).", "single points with a core hole in r²SCAN, then LAK, then HSE06, in VASP, 2 runs (171 atoms): 5,565 to 5,777 s each on 16 vCPUs (AMD EPYC).", "LAK ground state, with core levels and field gradients, in VASP (171 atoms): 1,032 s on 16 vCPUs (AMD EPYC).", "HSE06 ground state, with core levels and field gradients, in VASP (171 atoms): 3,818 s on 16 vCPUs (AMD EPYC)."]}